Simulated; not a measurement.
{"title": "Diffusion of Na through ZrC, by Zr vacancies", "series": ["Guests in ZrC, on the Zr site", "Na in conducting carbides, on a metal's site"], "method": "Plane-wave PAW DFT in our DFT code, in a neutral periodic cell of the ideal crystal, of fixed size, at 0 K, with no zero-point energy or spin–orbit coupling. The learned potentials PET-MAD-S 1.6 and PET-OMat-S 1.0 proposed starting structures, and give none of the values. r²SCAN relaxed them with quicker settings: a 2×2×2 k-mesh, a smearing of 0.2 eV, coarser grids, larger cores for a host's late metals, and plane waves that fade out around 390 eV. r²SCAN's energies are single points at those structures, on a 5×5×5 mesh (interpolated from a coarser one) with that cutoff at 390 eV and a search for lower electronic and magnetic states, and are extrapolated from a smearing of 0.1 eV to none. PBEsol, RPBE and optB86b-vdW gave single points on the coarse mesh, with spin only where r²SCAN has moments and with those structures stretched to each one's own lattice, and take r²SCAN's correction for the mesh.", "search": "As the barrier was high, each potential led a search of its own. In the one that is kept, the potential found 95 forms and tried 236 paths between them. Over both, r²SCAN made 97 relaxations, screened the saddles that could matter by single points, and made 91 climbing-image elastic bands, from bent starts. No saddle's vibrations were calculated. The search allows one vacancy, within 6.0 Å of the guest, and at most one host atom on a wrong site, so it leaves out clusters of vacancies. This is diffusion through the perfect lattice, while in a real film grain boundaries are often much faster.", "definitions": "The migration barrier is the highest saddle of the lowest path found on which the guest can travel without end, over the defect's lowest form. The pair has to travel as a whole, so the vacancy must also get round the guest, or leave it and come back. A binding energy is positive where the two attract. The activation energies are the highest saddle over the lone guest on its site, with and without the cost of making the vacancy, and hold at low temperature while few guests are paired. But where a vacancy costs less than the binding energy, most guests on these sites are paired in equilibrium, so the one with equilibrium vacancies counts from the pair, and equals the migration barrier. Clusters aren't allowed for. A guest that prefers another sort of site has to pay that difference too. A removed host atom goes to a reservoir at either of two limits. Each is where the host meets that pure element (hexagonal close-packed Zr; diamond) or, if that comes first, where the other element's vacancies cost nothing. Each method has its own limits, which are named as in r²SCAN. These are outer bounds, which ignore antisites, the host's other compounds and any that the guest would form. A relaxation volume is by how much the defect would swell a free crystal, and directions are on the conventional cell's three axes.", "known_errors": "Against measurements, the main method's activation energies with equilibrium vacancies, taken at a pure element's chemical potential or midway between the two and not at these records' narrower limits, were 51% off on average (2.25 eV, and at worst 101% too high, for Mo in MoSi₂) for 10 cases in TiC, ZrC, NbC, NiAl, MoSi₂, TiSi₂, CoSi₂ and TiN, and 9 were too high. That misses our mark for the values. The other functionals erred alike. The cell's size and the search's limits explain a part. The rest, which wasn't tested, is probably that real samples are off stoichiometry, and diffuse by clusters of defects or along boundaries. So diffusion in a real film may be many decades faster. The barrier wasn't checked apart from the other terms. In tests, a final mesh 1.6 times as dense moved 9 barriers by 0.01 eV on average (0.4% of their size, and 0.03 eV at most), and 21 vacancies' formation energies by 0.03 eV on average (1.4% of their size, and 0.13 eV at most). Cells of twice the size moved 14 barriers by 0.09 eV on average (3.0% of their size, and 0.39 eV at most), and 12 vacancies' formation energies by 0.07 eV on average (2.3% of their size, and 0.29 eV at most). VASP in our DFT code's place moved 7 barriers by 0.01 eV on average (0.3% of their size, and 0.02 eV at most), and 4 vacancies' formation energies by 0.01 eV on average (0.3% of their size, and 0.02 eV at most). The search can miss a lower path or form. Of 53 routes that a test searched again, twice as hard and with other potentials, 4 ended with a saddle or a resting form over 0.1 eV lower, and 2 with one that much higher, by up to 23% of the barrier. Binding energies are less sure in proportion. The denser mesh moved 7 of them by 0.03 eV on average (9% of their size, and 0.06 eV at most), and the larger cells moved 10 by 0.04 eV (10%, and 0.14 eV at most).", "host": {"name": "ZrC", "structure": "rock salt", "space_group": "Fm-3m (225)", "r²SCAN lattice constants, Å": [4.712, 4.712, 4.712], "r²SCAN bulk modulus, GPa": 230, "supercell": "128 sites, at least 13.33 Å from their images", "formation energy, eV per atom": {"r²SCAN": -1.06, "RPBE": -0.92, "optB86b-vdW": -0.99}, "r²SCAN mean Bader charges, e": {"Zr": 2.0, "C": -2.0}, "r²SCAN chemical potentials, in eV from the pure elements'": {"Zr-rich (where C vacancies cost nothing)": {"Zr": -0.98, "C": -1.14}, "C-rich": {"Zr": -2.13, "C": 0.0}}}, "values": {"migration barrier, eV": {"r²SCAN": 5.36, "RPBE": 5.33, "optB86b-vdW": 5.39}, "vacancy's formation energy, eV": {"against pure Zr": {"r²SCAN": 8.07, "RPBE": 7.06, "optB86b-vdW": 8.17}, "Zr-rich (where C vacancies cost nothing)": {"r²SCAN": 7.08, "RPBE": 6.09, "optB86b-vdW": 7.38}, "C-rich": {"r²SCAN": 5.94, "RPBE": 5.21, "optB86b-vdW": 6.19}}, "activation energy with equilibrium vacancies, eV": {"Zr-rich (where C vacancies cost nothing)": {"r²SCAN": 9.77, "RPBE": 8.88, "optB86b-vdW": 10.05}, "C-rich": {"r²SCAN": 8.63, "RPBE": 8.0, "optB86b-vdW": 8.87}}, "the lone vacancy": "It rebuilds itself, which gains 1.78 eV in r²SCAN with the quicker settings. Empty or shared sites: Zr, C, C. An atom of C lies off the sites, 1.35 Å from an atom of C. An atom of C lies off the sites, 1.35 Å from an atom of C.", "binding energy of the lowest pair, eV": {"r²SCAN": 2.67, "RPBE": 2.55}, "the path's highest hop that moves the guest": {"in which": "the guest moves 2.74 Å", "its top over the lowest pair, eV": {"r²SCAN": 2.13, "RPBE": 2.22, "optB86b-vdW": 2.21}}, "directions": "That barrier is for travel in all three dimensions."}, "rates": {"about": "Each is log₁₀ of a rate in s⁻¹, as ν exp(−E/kT) with that functional's energy. ν is 4.7 THz, the frequency in a sine-shaped well of the limiting hop's r²SCAN height, length and mass. That leaves out the entropy and the number of equivalent hops, which can add two or more decades, and an error of 0.1 eV is 0.75 decades at 400 °C.", "one pair's passages over the highest saddle": {"100 °C": {"r²SCAN": -59.8, "RPBE": -59.3, "optB86b-vdW": -60.1}, "400 °C": {"r²SCAN": -27.5, "RPBE": -27.2, "optB86b-vdW": -27.7}, "800 °C": {"r²SCAN": -12.5, "RPBE": -12.4, "optB86b-vdW": -12.6}}}, "the lowest form, in r²SCAN": {"form": "The guest is on a site of Zr, 0.12 Å from its centre. Empty or shared sites: C (2.3 Å from the guest), C (2.3 Å from the guest), Zr (3.2 Å from the guest). An atom of C (3.9 Å from the guest) lies off the sites, 1.46 Å from an atom of C. An atom of C (3.9 Å from the guest) lies off the sites, 1.46 Å from an atom of C.", "guest's nearest atoms' distances, Å": {"C": [2.45, 2.45, 2.54, 2.54]}, "guest's Bader charge, e": 0.79, "guest's Bader volume, Å³": 8.3, "guest's moment, μB": 0.0, "relaxation volume, Å³": -0.2, "atoms around the guest (x y z from it, Å)": "C 2.45 -0.03 0.03; C -2.45 -0.03 0.03; C 0.00 -0.06 2.54; C 0.00 -2.54 0.06; Zr 2.45 -0.08 -2.24; Zr -2.45 2.24 0.08; Zr 2.46 2.27 0.10; Zr -2.46 -0.10 -2.27; Zr 2.32 -0.07 2.42; Zr -2.32 -2.42 0.07; Zr 2.33 -2.43 0.07; Zr -2.33 -0.07 2.43; Zr 0.00 -2.40 2.40; Zr 0.00 2.25 2.57; Zr 0.00 -2.57 -2.25"}, "the highest saddle, in r²SCAN": {"on a hop in which": "an atom of Zr moves 3.38 Å", "guest's nearest atoms' distances, Å": {"C": [2.44, 2.44, 2.47, 2.49, 2.5, 2.86]}, "guest's Bader charge, e": 0.8, "guest's Bader volume, Å³": 7.4, "guest's moment, μB": 0.0, "relaxation volume, Å³": 8.9, "atoms around the guest (x y z from it, Å)": "C 0.09 0.19 2.43; C -0.02 0.03 -2.44; C -0.01 -2.47 0.04; C -2.49 0.02 0.03; C 2.50 -0.03 0.01; C 0.81 1.31 2.41; Zr 2.33 -0.01 -2.32; Zr -0.02 -2.35 -2.31; Zr -2.36 0.00 -2.32; Zr 2.33 -2.36 0.01; Zr -2.35 -2.34 0.03; Zr -0.01 -2.38 2.35; Zr -2.41 0.05 2.33; Zr -0.02 2.34 -2.47; Zr 2.54 2.30 -0.04; Zr 2.52 -0.16 2.34; Zr -0.23 3.16 1.47"}, "path": {"about": "Energies here are r²SCAN's with the quicker settings, over form A, which is the lowest with the final ones. These hops can be repeated without end, and each round advances the guest by 1.67 Å along [1 1 0] on average.", "forms": {"A": {"energy, eV": 0.0, "form": "The guest is on a site of Zr, 0.12 Å from its centre. Empty or shared sites: C (2.3 Å from the guest), C (2.3 Å from the guest), Zr (3.2 Å from the guest). An atom of C (3.9 Å from the guest) lies off the sites, 1.46 Å from an atom of C. An atom of C (3.9 Å from the guest) lies off the sites, 1.46 Å from an atom of C."}, "B": {"energy, eV": 0.27, "form": "The guest is on a site of Zr, 0.1 Å from its centre. Empty or shared sites: C (2.3 Å from the guest), C (2.3 Å from the guest), Zr (3.2 Å from the guest). An atom of C (3.8 Å from the guest) lies off the sites, 1.39 Å from an atom of C. An atom of C (3.8 Å from the guest) lies off the sites, 1.47 Å from an atom of C."}, "C": {"energy, eV": 0.41, "form": "The guest is on a site of Zr, 0.16 Å from its centre. Empty or shared sites: C (2.2 Å from the guest), C (2.3 Å from the guest), Zr (3.2 Å from the guest). An atom of C (3.0 Å from the guest) lies off the sites, 1.39 Å from an atom of C. An atom of C (3.7 Å from the guest) lies off the sites, 1.35 Å from an atom of C."}, "D": {"energy, eV": 0.63, "form": "The guest is on a site of Zr, 0.05 Å from its centre. Empty or shared sites: C (2.3 Å from the guest), Zr (3.3 Å from the guest). An atom of C (2.9 Å from the guest) lies off the sites, 1.32 Å from an atom of C."}, "E": {"energy, eV": 4.33, "form": "The guest is on a site of Zr, 0.05 Å from its centre. Empty or shared sites: C (2.4 Å from the guest), Zr (4.7 Å from the guest). An atom of C (2.6 Å from the guest) lies off the sites, 1.36 Å from an atom of C."}, "F": {"energy, eV": 3.26, "form": "The guest is on a site of Zr, 0.53 Å from its centre. Empty or shared sites: C (2.5 Å from the guest), Zr (4.9 Å from the guest). An atom of C (2.0 Å from the guest) lies off the sites, 1.34 Å from an atom of C."}, "G": {"energy, eV": 0.57, "form": "The guest is on a site of Zr, 0.11 Å from its centre. Empty or shared sites: C (2.3 Å from the guest), Zr (3.2 Å from the guest). An atom of C (3.5 Å from the guest) lies off the sites, 1.32 Å from an atom of C."}, "H": {"energy, eV": 2.23, "form": "The guest is on a site of Zr, 0.17 Å from its centre. Empty or shared sites: C (2.4 Å from the guest), Zr (3.5 Å from the guest). An atom of C (2.2 Å from the guest) lies off the sites, 1.28 Å from an atom of C."}, "I": {"energy, eV": 2.04, "form": "The guest lies off the sites, 0.82 Å from the nearest. Empty or shared sites: Zr (0.8 Å from the guest), C (1.5 Å from the guest), Zr (2.9 Å from the guest). An atom of C (2.2 Å from the guest) lies off the sites, 1.33 Å from an atom of C."}}, "hops": [{"from": "A", "to": "B", "in which": "an atom of C moves 0.89 Å", "top, eV": 0.59}, {"from": "B", "to": "C", "in which": "an atom of C moves 0.98 Å", "top, eV": 0.82}, {"from": "C", "to": "D", "in which": "an atom of C moves 1.8 Å", "top, eV": 1.48}, {"from": "D", "to": "E", "in which": "an atom of Zr moves 3.38 Å", "top, eV": 5.34}, {"from": "E", "to": "F", "in which": "an atom of C moves 1.38 Å", "top, eV": 4.42}, {"from": "F", "to": "E", "in which": "an atom of C moves 1.38 Å", "top, eV": 4.42}, {"from": "E", "to": "D", "in which": "an atom of Zr moves 3.38 Å", "top, eV": 5.34}, {"from": "D", "to": "G", "in which": "an atom of C moves 1.31 Å", "top, eV": 1.45}, {"from": "G", "to": "H", "in which": "an atom of C moves 1.62 Å", "top, eV": 2.75}, {"from": "H", "to": "I", "in which": "an atom of C moves 1.79 Å and an atom of C moves 1.52 Å", "top, eV": 4.35}, {"from": "I", "to": "G", "in which": "the guest moves 2.74 Å", "top, eV": 2.14}, {"from": "G", "to": "D", "in which": "an atom of C moves 1.31 Å", "top, eV": 1.45}, {"from": "D", "to": "C", "in which": "an atom of C moves 1.8 Å", "top, eV": 1.48}, {"from": "C", "to": "B", "in which": "an atom of C moves 0.98 Å", "top, eV": 0.82}, {"from": "B", "to": "A", "in which": "an atom of C moves 0.89 Å", "top, eV": 0.59}]}, "run_times": ["r²SCAN relaxation of the perfect supercell, in our DFT code (128 atoms): 56 s on 16 vCPUs (AMD EPYC).", "r²SCAN single points at the full cutoff, on the fine mesh with a search for lower electronic states, and on the coarse mesh, in our DFT code (128 atoms): 667 s on 16 vCPUs (AMD EPYC).", "single points in PBEsol, RPBE, optB86b-vdW, in our DFT code (128 atoms): 83 s on 8 vCPUs (AMD EPYC).", "relaxations of a reference crystal or molecule in each functional, in our DFT code, 8 runs (2 to 8 atoms): 4 to 18 s each on 8 vCPUs (AMD EPYC).", "a search for forms and paths with the learned potential PET-OMat-S 1.0, which only proposes structures (127 atoms): 5,537 s on 8 vCPUs (Intel Xeon).", "a stretch of the search for the lowest path, which is many r²SCAN relaxations and elastic bands, in our DFT code, 2 runs (127 atoms): 605 to 1,847 s each on one H100.", "a search for forms and paths with the learned potential PET-MAD-S 1.6, which only proposes structures (127 atoms): 14,418 s on 8 vCPUs (AMD EPYC 9755).", "r²SCAN single points at the full cutoff, on the fine mesh with a search for lower electronic states, and on the coarse mesh, in our DFT code, 5 runs (127 to 128 atoms): 26 to 54 s each on one H100.", "single points in PBEsol, RPBE, optB86b-vdW, in our DFT code, 3 runs (127 to 128 atoms): 11 to 47 s each on one H100.", "a search for single sites' forms with the learned potential PET-OMat-S 1.0, which only proposes structures, 2 runs (127 to 128 atoms): 80 to 346 s each on 4 vCPUs (AMD EPYC).", "r²SCAN relaxations of one site, in our DFT code, 2 runs (127 to 128 atoms): 95 to 669 s each on 8 vCPUs (AMD EPYC, Intel Xeon 6975P-C)."]}